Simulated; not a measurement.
{"material": "Cu₉In₄ with Ni on 11 of 36 Cu sites and Zn on 6 of 16 In sites", "family": "alloyed compounds of solder joints and wire bonds", "design": {"compound": "Cu9In4", "pad_additive": "Ni", "pad_percent": 30, "solder_additive": "Zn", "solder_percent": 40}, "formula": "Cu25Ni11In10Zn6", "started_from": "a structure of the plain compound from a list of calculated crystals, which a learned potential may have relaxed", "space_group_of_that_start": "P-43m", "method": "r²SCAN, at 0 K, with the cell and atoms relaxed and without spin–orbit coupling", "check_against_measurements": {"summary": "For plain compounds the change of volume passed its check against diffraction, where differences between two missed by 1.6 percentage points (root mean square, 106 crystals), or 2.1 for those of Fe and Co (19). So did an additive's effect on it in alloys without Fe or Co, missing by 0.8 in 10 series. The heat was compared with calorimetry on 52 crystals, and on 11 additions, whose effects it missed by 3.7 kJ for each mole of atoms, against a bar of 2.5, and the energy above rivals is unchecked.", "properties": {"change of volume": {"bar": "missed, with an error in an additive's effect of 1.01 percentage points in alloys with Fe or Co, the only ones that missed, against a bar of 1 and 1.7 for predicting no change", "least_change_taken_as_resolved": "2.2 percentage points"}, "heat of reaction": {"bar": "missed, with an error in a change of 11 kJ for each mole of atoms, against a bar of 8 and 27 for predicting no change", "least_change_taken_as_resolved": "11.1 kJ/mol of atoms"}}}, "warnings": "The compound is in the lowest of the ordered structures that were tried, which isn't always the one that is known, and it may form only when hot or under pressure. Most measured compounds of Cu, Ni, Fe and Co give out more heat than is calculated, so a positive heat needn't mean that one doesn't form. The rivals are the elements and a list of binary compounds, calculated in the same way, with no solid solutions or ternary compounds. Phonons aren't tested.", "volume_change_on_forming_from_the_solid_elements_percent": -7.85, "heat_of_formation_kJ_per_mole_of_atoms": -6.1, "energy_above_its_rivals_kJ_per_mole_of_atoms": 5.54, "rivals_lowest_mixture_by_shares_of_the_atoms": {"Cu": 0.449, "CuZn": 0.064, "Ni2In3": 0.321, "NiZn": 0.167}, "largest_move_of_an_atom_on_relaxing_angstrom": 0.61, "largest_strain_of_the_cells_shape_percent": 0.2, "passes_the_test_of_stability": false, "test_of_stability": "On relaxing, no atom moves by over 0.6 Å and the cell's shape strains by at most 12%. The crystal also lies at most 5 kJ for each mole of atoms above its rivals, or, if the compound without additives already lies above its own rivals, at most 5 kJ more than that.", "volume_cubic_angstrom_per_atom": 13.309, "density_g_per_cm3": 9.057, "structure_before_relaxing": {"cell_angstrom": [[8.839, 0.0, 0.0], [0.0, 8.839, 0.0], [0.0, 0.0, 8.839]], "symbols": ["In", "In", "In", "Zn", "In", "In", "In", "In", "In", "Zn", "Zn", "In", "In", "Zn", "Zn", "Zn", "Cu", "Cu", "Cu", "Cu", "Ni", "Cu", "Cu", "Cu", "Ni", "Cu", "Cu", "Cu", "Cu", "Ni", "Cu", "Ni", "Cu", "Cu", "Cu", "Cu", "Cu", "Ni", "Cu", "Cu", "Ni", "Ni", "Ni", "Cu", "Cu", "Ni", "Cu", "Cu", "Cu", "Ni", "Cu", "Ni"], "fractional_positions": [[0.19174, 0.53578, 0.19174], [0.80826, 0.53578, 0.80826], [0.19174, 0.80826, 0.46423], [0.87307, 0.12693, 0.87307], [0.80826, 0.19174, 0.46423], [0.19174, 0.19174, 0.53578], [0.80826, 0.80826, 0.53578], [0.46423, 0.80826, 0.19174], [0.53578, 0.19174, 0.19174], [0.46423, 0.19174, 0.80826], [0.12693, 0.12693, 0.12693], [0.80826, 0.46423, 0.19174], [0.53578, 0.80826, 0.80826], [0.12693, 0.87307, 0.87307], [0.19174, 0.46423, 0.80826], [0.87307, 0.87307, 0.12693], [0.67926, 0.96823, 0.32074], [0.32074, 0.67926, 0.96823], [0.35858, 0.0, 0.0], [0.5, 0.5, 0.85707], [0.33034, 0.33034, 0.33034], [0.03177, 0.32074, 0.32074], [0.40203, 0.40203, 0.59797], [0.03177, 0.67926, 0.67926], [0.83109, 0.1689, 0.1689], [0.40203, 0.59797, 0.40203], [0.5, 0.85707, 0.5], [0.5, 0.14293, 0.5], [0.67926, 0.03177, 0.67926], [0.66966, 0.33034, 0.66966], [0.67926, 0.67926, 0.03177], [0.1689, 0.16891, 0.8311], [0.67926, 0.32074, 0.96823], [0.85707, 0.5, 0.5], [0.5, 0.5, 0.14293], [0.32074, 0.03177, 0.32074], [0.59797, 0.59797, 0.59797], [0.0, 0.0, 0.35858], [0.64142, 0.0, 0.0], [0.96823, 0.67926, 0.32074], [0.0, 0.64142, 0.0], [0.66966, 0.66966, 0.33034], [0.16891, 0.8311, 0.1689], [0.59797, 0.40203, 0.40203], [0.32074, 0.96823, 0.67926], [0.0, 0.0, 0.64142], [0.32074, 0.32074, 0.03177], [0.14293, 0.5, 0.5], [0.0, 0.35858, 0.0], [0.33034, 0.66966, 0.66966], [0.96823, 0.32074, 0.67926], [0.8311, 0.83109, 0.8311]]}, "structure_after_relaxing": {"cell_angstrom": [[8.8342, -0.0072, -0.0069], [-0.0071, 8.845, -0.0102], [-0.0069, -0.0102, 8.857]], "symbols": ["In", "In", "In", "Zn", "In", "In", "In", "In", "In", "Zn", "Zn", "In", "In", "Zn", "Zn", "Zn", "Cu", "Cu", "Cu", "Cu", "Ni", "Cu", "Cu", "Cu", "Ni", "Cu", "Cu", "Cu", "Cu", "Ni", "Cu", "Ni", "Cu", "Cu", "Cu", "Cu", "Cu", "Ni", "Cu", "Cu", "Ni", "Ni", "Ni", "Cu", "Cu", "Ni", "Cu", "Cu", "Cu", "Ni", "Cu", "Ni"], "fractional_positions": [[0.18048, 0.53805, 0.19174], [0.80202, 0.53722, 0.82445], [0.17602, 0.8096, 0.46922], [0.88726, 0.12473, 0.87439], [0.80961, 0.17596, 0.46879], [0.18448, 0.18277, 0.53907], [0.81345, 0.81141, 0.54082], [0.46013, 0.80742, 0.18601], [0.53897, 0.18136, 0.19724], [0.45375, 0.19408, 0.80428], [0.12487, 0.12586, 0.1157], [0.81088, 0.46109, 0.18482], [0.53718, 0.79851, 0.82273], [0.12012, 0.88882, 0.87736], [0.19347, 0.45598, 0.80785], [0.9147, 0.91304, 0.09021], [0.71569, 0.93966, 0.28638], [0.29285, 0.67879, 0.95396], [0.3506, 0.00954, -0.00739], [0.48682, 0.48747, 0.85378], [0.32743, 0.32908, 0.33097], [0.03525, 0.30636, 0.31399], [0.39429, 0.39474, 0.60444], [0.04233, 0.676, 0.70719], [0.8399, 0.16829, 0.15863], [0.39479, 0.59641, 0.4042], [0.49968, 0.85246, 0.49962], [0.49402, 0.14417, 0.50913], [0.6743, 0.03993, 0.70359], [0.66392, 0.32676, 0.67307], [0.71749, 0.71662, 0.06343], [0.16689, 0.16727, 0.83644], [0.67328, 0.29635, 0.9572], [0.8528, 0.49893, 0.49894], [0.50112, 0.49885, 0.14731], [0.30646, 0.03503, 0.31223], [0.5965, 0.59511, 0.60353], [0.00541, 0.00498, 0.33859], [0.6602, 0.00432, -0.00426], [0.94029, 0.71562, 0.28497], [0.00233, 0.66097, -0.00232], [0.66236, 0.66169, 0.33937], [0.16894, 0.83959, 0.15948], [0.59748, 0.39554, 0.40513], [0.32288, 0.96593, 0.69402], [-0.00107, -0.00037, 0.65586], [0.31972, 0.31632, 0.02537], [0.14374, 0.49409, 0.50923], [0.00998, 0.35105, -0.00799], [0.32693, 0.66213, 0.67129], [0.96832, 0.32429, 0.69153], [0.83872, 0.84012, 0.83442]]}, "additives_sites": "One ordered arrangement, the lowest that the learned potential PET-MAD found on relaxing candidates. It also gave the starting volume.", "run_times": ["search of arrangements with the learned potential PET-MAD (52 atoms): 409 s on 16 vCPUs (Intel Xeon).", "r²SCAN relaxation of the cell, 2 runs (52 atoms): 5,462 to 5,494 s each on 60 vCPUs (Intel Xeon).", "r²SCAN bands in the DFT code (52 atoms): 292 s on 60 vCPUs (Intel Xeon)."]}